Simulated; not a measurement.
{"material": "amorphous SiO₂/largely crystalline HfO₂ with an oxide layer of 75% Y and 25% Rb", "family": "dipole layers between amorphous silica and largely crystalline hafnia", "design": {"dopant": "Y", "codopant": "Rb", "share": 25}, "added_cations_1e14_per_cm2": {"Rb": 1.81, "Y": 5.44}, "method": "Learned potentials made this structure. NEP89 quenched the two films, and PET-MAD relaxed them, and then, with every mass set to 25 u, melted the middle of the stack at 5000 K, held it at 3200 K for 4.5 ps, cooled it to 1400 K in 9 ps and then to 100 K, and relaxed it. r²SCAN at 500 eV (PAW, Γ point, dipole correction) then relaxed it for up to 12 steps, towards 0.12 eV/Å. Atoms tagged 0 stayed where the potentials put them, and those tagged 2 moved as one body. The undoped stacks' and crystalline oxides' values were calculated beforehand in the DFT code, with the same PAW files. A threshold shift is the vacuum step of a blank, which is the same stack with a layer of HfO₂, less this stack's.", "check_against_measurements": "This method missed its check: for six elements, differences between mean shifts were 0.32 V off, where 0.25 was allowed and predicting no change gives 0.44. That supports a large change's direction, and not its size. The other quantities are unchecked. No measured shift was compared for Rb. Measured with Y alone, in other stacks: −0.14 V for 0.1 nm of its oxide, and −0.22 V for 0.7 nm (Zheng et al., IEEE Transactions on Electron Devices, 2022).", "limits": "There is no silicon channel, gate metal or fixed charge, and the layer was put at the interface by hand. The potentials have no explicit long-range electrostatics. PET-MAD's energies favour large dipoles more than r²SCAN's do, so it probably exaggerates differences between layers. The slab's free faces can set its gap. The melt's height is fixed by an assumed volume for each oxide, which the added thickness mostly repeats.", "note": "This is one small glass. Its step scatters from glass to glass by 0.6 to 1.2 V, depending on the layer, so only the mean of many is a prediction. A state's shares are as the DFT code divides it among the atoms, and another division would give other shares.", "zero_of_the_shifts": "The blank only adds HfO₂ to HfO₂, which should shift nothing, yet its vacuum step lies 0.26 ± 0.05 V from that of the stack with no layer, for an unknown cause. So the zero of these shifts is unsure by about that much, and those from the blank were mostly more negative than the measured ones.", "threshold_shift_of_all_cells_V": {"mean": -1.014, "standard_error": 0.09, "cells": 125, "mean_from_the_stack_with_no_layer": -0.749}, "r2SCAN": {"vacuum_step_hafnia_less_silica_eV": -0.399, "slab_gap_eV": 4.145, "highest_filled_state_shares": {"O": 0.95, "Si": 0.0, "Hf": 0.04, "Y": 0.0, "Rb": 0.0}, "lowest_empty_state_shares": {"O": 0.6, "Si": 0.07, "Hf": 0.2, "Y": 0.07, "Rb": 0.07}, "threshold_shift_V": -1.604, "largest_force_left_eV_per_angstrom": 0.054, "dopants": {"Rb": {"effective_coordination_number": 6.59, "oxygen_bond_angstrom": 2.971, "share_of_its_oxygens_on_Si": 0.69, "share_of_its_oxygens_on_Hf": 0.38}, "Y": {"effective_coordination_number": 5.41, "oxygen_bond_angstrom": 2.244, "share_of_its_oxygens_on_Si": 0.35, "share_of_its_oxygens_on_Hf": 0.61}}, "Si_O_Si_bridges": 43, "oxygens_on_one_Si": 10, "O_O_bonds": 0}, "structure_from_the_learned_potentials": {"cell_angstrom": [10.5, 10.5, 30.0], "elements": "O O Si O Si Si Si O O O O Si O O O O O O O Si O Si O Si O Si Si O O Si O Si O O O O O Si O O Si O Si Si O O Si O O O O Si Si O O O Si O Si O O O O O O O O Si O Si Si O Hf O O Hf O Hf O O Hf O Hf O O O O O Hf Hf O O Hf O O O O Hf O O Hf O O O O O O O Hf Hf O O O O Hf O Hf O Hf Hf O O Hf Hf Hf O O Hf O O Hf O Hf O O O O Hf O Hf O O O O O Y Rb Y O O Y Rb Y Y O Y O O O O O O", "tags": "011100011011011010010101011011011011110001000101111110110001100010011101221111111222212112211211212112111122122121222221122211212222211122112121111111111111111111", "positions_angstrom": [[1.367, 3.552, 9.224], [0.251, 5.3, 11.202], [6.86, 4.92, 9.66], [5.783, 2.028, 13.094], [2.68, 0.043, 7.429], [1.785, 3.06, 7.728], [7.221, 2.867, 6.113], [2.926, 7.801, 13.551], [8.141, 1.172, 11.003], [1.906, 1.447, 7.661], [6.255, 2.242, 16.24], [3.087, 7.452, 11.957], [5.672, 4.278, 8.816], [0.424, 6.745, 13.61], [3.713, 5.951, 11.943], [3.459, 10.0, 8.775], [3.47, 1.425, 12.058], [0.466, 3.497, 6.803], [2.461, 7.602, 8.755], [2.499, 2.384, 12.977], [6.526, 1.433, 5.712], [1.478, 7.768, 14.374], [8.234, 2.994, 7.465], [6.931, 0.08, 10.579], [9.153, 5.465, 6.735], [5.05, 5.061, 11.713], [8.502, 2.726, 11.216], [6.089, 9.77, 6.946], [10.024, 2.828, 10.797], [7.153, 2.049, 17.543], [8.081, 5.749, 9.054], [0.364, 8.752, 11.062], [1.784, 3.392, 11.931], [5.876, 3.805, 6.326], [1.464, 1.314, 13.654], [9.651, 7.723, 11.433], [6.035, 5.848, 10.701], [0.794, 3.813, 10.742], [10.291, 7.312, 8.048], [7.688, 7.738, 7.523], [4.943, 3.433, 7.636], [0.333, 10.079, 11.965], [8.811, 6.591, 7.856], [9.366, 3.856, 6.583], [3.839, 0.305, 6.281], [6.004, 4.88, 13.042], [5.399, 0.698, 6.678], [6.877, 9.702, 11.894], [8.635, 5.733, 12.783], [7.437, 4.613, 14.961], [0.954, 9.313, 14.364], [10.043, 6.352, 12.247], [7.64, 4.608, 13.387], [5.242, 8.067, 8.736], [7.524, 3.686, 10.433], [3.268, 3.124, 14.163], [3.756, 8.474, 9.307], [8.5, 3.417, 5.193], [6.584, 8.789, 8.113], [7.945, 0.573, 17.474], [1.595, 7.722, 11.396], [1.533, 9.385, 7.132], [3.312, 3.668, 7.426], [7.314, 9.8, 9.162], [6.768, 4.45, 19.433], [0.505, 9.265, 9.525], [5.182, 1.82, 7.868], [0.394, 0.098, 13.512], [8.248, 3.16, 12.804], [4.953, 2.008, 11.712], [1.046, 8.33, 8.311], [3.938, 8.381, 10.932], [8.436, 9.508, 23.272], [4.938, 0.444, 24.8], [6.565, 10.252, 14.954], [1.487, 10.496, 19.627], [1.362, 9.196, 21.145], [6.644, 9.483, 16.651], [8.606, 9.201, 21.085], [6.766, 9.526, 19.223], [10.192, 2.534, 20.692], [10.183, 5.376, 22.991], [1.431, 4.257, 23.276], [3.186, 0.12, 22.988], [3.184, 5.368, 22.982], [10.256, 9.025, 18.985], [10.186, 0.125, 22.98], [4.987, 5.109, 16.709], [1.521, 5.168, 19.646], [6.685, 6.844, 24.373], [1.433, 0.442, 24.801], [4.866, 9.221, 21.018], [4.848, 0.055, 19.398], [1.431, 2.884, 24.75], [10.478, 6.399, 19.061], [1.448, 1.416, 21.06], [4.93, 2.886, 24.754], [8.701, 4.908, 19.056], [3.183, 2.842, 22.794], [8.27, 3.135, 17.908], [6.627, 2.817, 20.668], [8.432, 5.696, 24.807], [3.099, 1.13, 19.158], [1.438, 3.933, 21.229], [1.457, 6.658, 21.066], [2.997, 3.846, 19.159], [10.184, 8.099, 22.794], [6.684, 8.097, 22.79], [6.532, 7.799, 20.41], [10.185, 6.846, 24.379], [4.935, 5.694, 24.796], [4.882, 6.68, 20.824], [10.186, 2.849, 22.793], [8.331, 1.454, 20.635], [3.185, 6.841, 24.369], [3.185, 8.093, 22.785], [10.186, 1.592, 24.374], [6.686, 0.125, 22.983], [6.686, 1.59, 24.378], [3.235, 2.558, 20.715], [4.975, 1.438, 20.939], [8.436, 0.442, 24.8], [1.434, 9.507, 23.272], [3.185, 1.591, 24.378], [10.135, 7.744, 20.676], [2.958, 6.507, 18.912], [8.434, 8.138, 24.746], [3.185, 7.762, 20.7], [4.934, 8.136, 24.744], [8.437, 2.884, 24.748], [4.934, 4.253, 23.275], [6.686, 5.372, 22.984], [8.435, 4.259, 23.278], [4.868, 3.928, 21.122], [4.787, 9.924, 17.421], [8.303, 6.732, 20.289], [1.437, 8.136, 24.745], [4.936, 9.507, 23.272], [5.506, 7.906, 15.894], [8.63, 10.422, 19.399], [1.437, 5.695, 24.802], [8.219, 8.239, 16.612], [6.68, 2.846, 22.797], [10.48, 3.845, 19.151], [5.623, 1.097, 10.532], [5.212, 3.644, 15.074], [3.983, 10.344, 14.455], [3.877, 7.836, 17.279], [5.899, 7.139, 18.506], [8.821, 5.75, 17.26], [6.856, 6.294, 16.449], [10.443, 2.488, 16.373], [10.101, 7.494, 17.204], [7.518, 0.654, 13.408], [1.666, 7.452, 15.954], [4.798, 5.154, 19.048], [3.044, 9.087, 19.12], [9.543, 0.613, 14.12], [6.146, 1.801, 18.841], [4.664, 3.567, 11.241], [10.361, 1.085, 19.098], [8.586, 3.926, 21.106]]}, "structure_after_r2SCAN": {"cell_angstrom": [10.5, 10.5, 30.0], "elements": "O O Si O Si Si Si O O O O Si O O O O O O O Si O Si O Si O Si Si O O Si O Si O O O O O Si O O Si O Si Si O O Si O O O O Si Si O O O Si O Si O O O O O O O O Si O Si Si O Hf O O Hf O Hf O O Hf O Hf O O O O O Hf Hf O O Hf O O O O Hf O O Hf O O O O O O O Hf Hf O O O O Hf O Hf O Hf Hf O O Hf Hf Hf O O Hf O O Hf O Hf O O O O Hf O Hf O O O O O Y Rb Y O O Y Rb Y Y O Y O O O O O O", "tags": "011100011011011010010101011011011011110001000101111110110001100010011101221111111222212112211211212112111122122121222221122211212222211122112121111111111111111111", "positions_angstrom": [[1.367, 3.552, 9.224], [0.171, 5.085, 11.233], [6.928, 4.814, 9.654], [5.767, 1.722, 13.063], [2.68, 0.043, 7.429], [1.785, 3.06, 7.728], [7.221, 2.867, 6.113], [2.906, 7.582, 13.461], [8.148, 0.996, 11.035], [1.906, 1.447, 7.661], [6.486, 1.407, 15.91], [3.077, 7.276, 11.864], [5.672, 4.278, 8.816], [0.383, 6.571, 13.553], [3.739, 5.792, 11.809], [3.459, 10.0, 8.775], [3.439, 1.206, 11.988], [0.466, 3.497, 6.803], [2.461, 7.602, 8.755], [2.471, 2.116, 12.955], [6.526, 1.433, 5.712], [1.502, 7.49, 14.338], [8.234, 2.994, 7.465], [6.927, -0.037, 10.61], [9.153, 5.465, 6.735], [5.078, 4.877, 11.718], [8.53, 2.543, 11.138], [6.089, 9.77, 6.946], [10.065, 2.589, 10.73], [7.249, 1.102, 17.318], [8.081, 5.749, 9.054], [0.362, 8.561, 11.012], [1.758, 3.183, 11.953], [5.876, 3.805, 6.326], [1.454, 1.038, 13.649], [9.634, 7.527, 11.347], [6.152, 5.657, 10.792], [0.78, 3.638, 10.756], [10.291, 7.312, 8.048], [7.688, 7.738, 7.523], [4.943, 3.433, 7.636], [0.367, 9.797, 12.02], [8.811, 6.591, 7.856], [9.366, 3.856, 6.583], [3.839, 0.305, 6.281], [5.973, 4.65, 13.075], [5.399, 0.698, 6.678], [6.833, 9.54, 11.878], [8.574, 5.583, 12.84], [7.446, 4.063, 14.896], [1.018, 9.05, 14.455], [9.967, 6.177, 12.228], [7.612, 4.377, 13.353], [5.242, 8.067, 8.736], [7.629, 3.506, 10.25], [3.292, 2.794, 14.141], [3.756, 8.474, 9.307], [8.5, 3.417, 5.193], [6.584, 8.789, 8.113], [7.993, -0.394, 17.283], [1.582, 7.496, 11.28], [1.533, 9.385, 7.132], [3.312, 3.668, 7.426], [7.314, 9.8, 9.162], [6.899, 3.457, 19.28], [0.505, 9.265, 9.525], [5.182, 1.82, 7.868], [0.404, -0.203, 13.56], [8.246, 3.017, 12.678], [4.926, 1.8, 11.684], [1.046, 8.33, 8.311], [3.908, 8.31, 10.925], [8.562, 8.35, 23.115], [5.064, -0.714, 24.642], [6.642, 9.32, 14.678], [1.611, 9.411, 19.465], [1.502, 8.071, 20.966], [6.742, 8.543, 16.378], [8.733, 8.12, 20.909], [6.86, 8.516, 19.108], [10.31, 1.42, 20.529], [10.31, 4.218, 22.833], [1.558, 3.099, 23.119], [3.312, -1.038, 22.83], [3.31, 4.209, 22.824], [10.395, 7.968, 18.837], [10.312, -1.033, 22.822], [5.021, 4.313, 16.698], [1.647, 4.102, 19.541], [6.812, 5.685, 24.215], [1.56, -0.716, 24.643], [4.98, 8.137, 20.881], [4.962, -1.02, 19.22], [1.558, 1.726, 24.593], [10.632, 5.35, 18.941], [1.565, 0.287, 20.903], [5.057, 1.728, 24.597], [8.849, 3.858, 18.938], [3.31, 1.684, 22.637], [8.384, 2.152, 17.734], [6.745, 1.748, 20.469], [8.559, 4.538, 24.649], [3.202, 0.074, 18.979], [1.567, 2.791, 21.07], [1.596, 5.54, 20.968], [3.12, 2.791, 19.016], [10.311, 6.941, 22.636], [6.811, 6.939, 22.632], [6.644, 6.771, 20.329], [10.312, 5.688, 24.221], [5.061, 4.536, 24.638], [5.006, 5.596, 20.748], [10.312, 1.691, 22.635], [8.417, 0.366, 20.394], [3.312, 5.683, 24.212], [3.311, 6.935, 22.628], [10.313, 0.434, 24.217], [6.813, -1.034, 22.825], [6.812, 0.432, 24.22], [3.352, 1.463, 20.544], [5.123, 0.347, 20.73], [8.562, -0.716, 24.643], [1.561, 8.349, 23.114], [3.312, 0.432, 24.221], [10.271, 6.668, 20.536], [3.055, 5.473, 18.777], [8.561, 6.98, 24.588], [3.314, 6.684, 20.55], [5.06, 6.977, 24.586], [8.563, 1.726, 24.59], [5.061, 3.095, 23.118], [6.812, 4.214, 22.827], [8.562, 3.101, 23.12], [4.99, 2.818, 20.96], [4.932, 8.966, 17.204], [8.421, 5.674, 20.129], [1.564, 6.978, 24.587], [5.063, 8.349, 23.114], [5.7, 6.906, 15.762], [8.733, 9.333, 19.179], [1.563, 4.537, 24.644], [8.351, 7.327, 16.663], [6.806, 1.687, 22.64], [10.609, 2.78, 19.028], [5.616, 0.955, 10.486], [5.302, 3.044, 14.996], [4.005, 10.022, 14.592], [4.025, 6.797, 17.126], [5.928, 6.188, 18.465], [9.021, 4.748, 17.146], [7.011, 5.415, 16.612], [10.712, 1.68, 16.435], [10.253, 6.511, 17.096], [7.458, 0.32, 13.56], [1.755, 6.934, 15.834], [4.898, 4.127, 18.99], [3.232, 8.046, 18.962], [9.531, 0.277, 14.151], [6.183, 0.878, 18.571], [4.696, 3.376, 11.244], [10.484, 0.011, 18.927], [8.709, 2.808, 20.936]]}, "run_times": ["melt and quench of 2 cells with the learned potential PET-MAD, 64 runs (162 atoms): 2,376 to 4,956 s each on 4 vCPUs (AMD EPYC, Intel Xeon).", "r²SCAN relaxation, 126 runs (162 atoms): 130 to 880 s each on 16 vCPUs (AMD EPYC, Intel Xeon).", "HSE06 single point, 4 runs (162 atoms): 788 to 1,684 s each on 16 vCPUs (Intel Xeon)."]}